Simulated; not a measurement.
{"formula": "Ti2Rh2Zn3", "space_group": "C2/m", "property": "Bader charges", "method": {"name": "r²SCAN, with Bader's analysis of the density", "program": "our DFT code", "known_error": "In our tests on over 100 crystals, our DFT code's and VASP's mean charges of an element differed by 0.01 e in the median, and by about 0.3 e at most, in perchlorates, where our DFT code's match a calculation with all the electrons."}, "notes": ["Sites are numbered by element in the order of the structure's list, and are given only where an element's atoms differ by 0.05 e or more.", "A Bader charge is not an oxidation state: in a salt it's usually smaller, and in an alloy it also counts how the atoms share the space.", "Our own script averages the atoms' charges, and gives any maximum of the density on a bond between two like atoms of a non-metal or metalloid to those atoms.", "Electrons between the atoms, as in an electride, count as an atom's unless the density has a maximum there."], "values": {"mean_charges_e": {"Ti": 1.43, "Rh": -1.32, "Zn": -0.07}, "charges_of_unlike_sites_e": {"Zn1": -0.18, "Zn2": -0.02}, "mean_basin_volumes_Å3": {"Ti": 10.0, "Rh": 20.7, "Zn": 13.9}}, "structure": {"cell": {"a": 7.591, "b": 4.431, "c": 7.158, "beta": 121.01}, "sites": [["Ti", "4i", 0.2543, 0, 0.8325], ["Rh", "4i", 0.4469, 0, 0.2442], ["Zn", "2a", 0, 0, 0], ["Zn", "4i", 0.1901, 0, 0.4006]], "relaxed_in": "r²SCAN", "starting_structure": "a calculated one from the Alexandria database"}, "ground_state": {"method": "r²SCAN", "program": "our DFT code", "energy_above_hull_meV_per_atom": 70, "magnetic_order": "none"}, "run_times": {"this_property": ["Our DFT code, r²SCAN single point with Bader charges (7 atoms, 847 k-points): 44 s on 4 vCPUs (AMD EPYC)."]}}